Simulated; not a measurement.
{"material": "amorphous Dy₀.₉Hf₀.₁O₁.₅₅ on GaP", "family": "amorphous insulators on silicon, germanium and other cubic channels", "design": {"channel": "GaP", "host": "Dy", "guest": "Hf", "share": 0.1, "nitrogen": 0}, "what": "one cell of amorphous Dy₀.₉Hf₀.₁O₁.₅₅", "formula": "Dy34Hf4O59", "method": "Quenched from the melt with the learned potential PET-MAD, which also gave the vibrations, and relaxed with its cell in r²SCAN (our DFT code). The gap with vibrations is from one snapshot, so its difference from the gap at rest is noisy. A gap is at Γ. It passes over one filled level for every 20 anions, and up to as many empty ones that are spread over fewer than ten atoms. The optical permittivity is from r²SCAN in VASP.", "check_against_measurements": {"summary": "This method failed its check, against internal photoemission from one group on 12 channels and photoemission from seven groups on silicon. Between channels, a change in the insulator's conduction edge over the channel's valence edge was 0.68 eV off (root mean square), where 0.5 was allowed and predicting no change gives 0.70. A change of insulator was 0.69 eV off for electrons, against 0.64, and 0.87 for holes, against 0.92. Without silica, both were about twice as far off as predicting no change. Against internal photoemission, the conduction edges of insulators other than silica lay 0.5 eV too low on silicon, on average, and 0.5 eV too high on germanium. Barriers for holes were 0.7 eV too high on average, and Al₂O₃'s and HfO₂'s on silicon 0.9 to 2.3 eV too high. Nine of the alloy channels weren't compared, SiGe among them. The channel's gap, which the barrier for electrons subtracts, is unchecked, as are the density, the permittivity and the bonds.", "properties": {}}, "known_limit": "Where our DFT code holds a lanthanide's 4f shell in the core, it uses pslibrary's PAW files with an added f projector. That projector was set by agreement with VASP, so a repeat in VASP isn't wholly independent.", "caveats": ["The learned potential treated Dy as Y. DFT has Dy with its 4f shell in the core, so the edges leave out any 4f levels.", "By our own rule, a cell is partly crystallised if its cations' strongest Bragg peak is over half a perfect crystal's. Glassy ones have 0.15 to 0.4 of it, and some lie between.", "The hybrid's gaps of these glasses can miss those of real films by about 2 eV either way. Silica's is 9.9 eV against a measured 8.9 (Afanas'ev and Stesmans, 2000)."], "quench_ps": 13.8, "partly_crystallised": true, "density_g_cm3": 8.401, "optical_permittivity_zz": 3.846, "gap_ev": {"r2scan": 3.81, "hse06": 4.797, "dielectric_dependent_pbe0": 5.614, "dielectric_dependent_pbe0_with_vibrations": 5.257}, "cations": {"Dy": {"anions_around": 6.412, "median_bond_angstrom": 2.278}, "Hf": {"anions_around": 5.5, "median_bond_angstrom": 2.063}}, "largest_force_left_ev_angstrom": 0.036, "structure_from_learned_potential": {"lattice_angstrom": [[11.335, 0.0, 0.0], [0.0, 11.335, 0.0], [0.0, 0.0, 11.335]], "sites_fractional": [["Dy", 0.7542, 0.5604, 0.7088], ["O", 0.1049, 0.982, 0.3479], ["O", 0.6874, 0.0504, 0.5123], ["Hf", 0.7555, 0.0021, 0.6721], ["Dy", 0.2976, 0.6341, 0.8781], ["Dy", 0.1964, 0.5499, 0.6002], ["Dy", 0.4784, 0.4122, 0.7157], ["Dy", 0.1849, 0.7987, 0.3996], ["O", 0.7982, 0.0378, 0.232], ["O", 0.8256, 0.4885, 0.5371], ["O", 0.8362, 0.9162, 0.8524], ["Dy", 0.5891, 0.1055, 0.2371], ["O", 0.5395, 0.2922, 0.5586], ["O", 0.2131, 0.2059, 0.413], ["O", 0.6997, 0.2847, 0.3203], ["Dy", 0.003, 0.4991, 0.8863], ["Dy", 0.202, 0.938, 0.9829], ["O", 0.6995, 0.6787, 0.8815], ["Dy", 0.2324, 0.2637, 0.752], ["Hf", 0.8512, 0.7507, 0.9254], ["O", 0.9296, 0.977, 0.6286], ["O", 0.0586, 0.6914, 0.5243], ["O", 0.3558, 0.0203, 0.089], ["O", 0.463, 0.7108, 0.9246], ["Dy", 0.5722, 0.5444, 0.975], ["Dy", 0.2551, 0.0867, 0.2546], ["O", 0.2009, 0.7358, 0.7365], ["O", 0.3644, 0.9404, 0.8571], ["Dy", 0.7, 0.7224, 0.2209], ["Dy", 0.3836, 0.3041, 0.4366], ["Dy", 0.4401, 0.8273, 0.1007], ["O", 0.2388, 0.7601, 0.0266], ["Hf", 0.4618, 0.6733, 0.5665], ["O", 0.8174, 0.7961, 0.3624], ["Dy", 0.828, 0.4073, 0.1809], ["Dy", 0.767, 0.3068, 0.9015], ["O", 0.1905, 0.2507, 0.1794], ["Dy", 0.5646, 0.8301, 0.8132], ["O", 0.4754, 0.4513, 0.3665], ["O", 0.9638, 0.6477, 0.012], ["Dy", 0.6533, 0.4445, 0.4351], ["O", 0.1684, 0.9015, 0.5641], ["O", 0.8026, 0.1606, 0.7379], ["O", 0.0693, 0.1942, 0.6885], ["O", 0.4044, 0.457, 0.9248], ["Dy", 0.9545, 0.906, 0.2366], ["Dy", 0.0278, 0.2046, 0.0689], ["O", 0.5883, 0.9039, 0.2509], ["O", 0.6945, 0.4197, 0.0488], ["O", 0.3155, 0.6492, 0.4705], ["O", 0.1714, 0.5172, 0.9783], ["O", 0.4369, 0.8333, 0.6426], ["Dy", 0.4042, 0.6102, 0.2895], ["O", 0.0656, 0.0073, 0.0991], ["Dy", 0.1118, 0.0864, 0.5263], ["Dy", 0.4939, 0.1235, 0.6344], ["O", 0.9742, 0.2243, 0.4722], ["O", 0.5874, 0.5488, 0.6015], ["O", 0.818, 0.8234, 0.0926], ["O", 0.2642, 0.5049, 0.2039], ["O", 0.3782, 0.5825, 0.6994], ["O", 0.1201, 0.9488, 0.805], ["O", 0.0708, 0.4569, 0.4831], ["O", 0.0471, 0.7409, 0.2771], ["O", 0.9983, 0.4972, 0.246], ["Dy", 0.8285, 0.1622, 0.375], ["O", 0.5349, 0.6545, 0.1477], ["Dy", 0.0235, 0.8049, 0.6716], ["Dy", 0.1192, 0.6255, 0.1377], ["O", 0.618, 0.149, 0.0514], ["Dy", 0.9361, 0.6025, 0.3991], ["O", 0.6895, 0.8298, 0.6411], ["Dy", 0.2752, 0.3793, 0.0512], ["O", 0.5822, 0.9194, 0.9839], ["O", 0.3212, 0.7894, 0.26], ["O", 0.5551, 0.705, 0.4149], ["Dy", 0.6611, 0.8646, 0.4437], ["O", 0.9294, 0.3681, 0.0081], ["O", 0.5947, 0.0253, 0.7648], ["Dy", 0.7547, 0.0048, 0.0314], ["O", 0.3012, 0.0808, 0.64], ["O", 0.9389, 0.2529, 0.2363], ["O", 0.4365, 0.2234, 0.7917], ["Hf", 0.2789, 0.9069, 0.7041], ["O", 0.1128, 0.4382, 0.7357], ["O", 0.177, 0.239, 0.9362], ["Dy", 0.9707, 0.079, 0.8049], ["O", 0.8666, 0.4163, 0.7746], ["O", 0.9203, 0.6703, 0.7758], ["Dy", 0.4776, 0.0845, 0.9337], ["O", 0.8764, 0.1391, 0.9647], ["O", 0.7573, 0.5518, 0.2974], ["Dy", 0.966, 0.3564, 0.6169], ["O", 0.4299, 0.143, 0.3286], ["O", 0.3092, 0.3724, 0.6046], ["Dy", 0.0859, 0.3371, 0.3325], ["O", 0.6387, 0.441, 0.8154]]}, "structure_after_r2scan": {"lattice_angstrom": [[11.317, -0.152, 0.43], [-0.152, 11.032, 0.337], [0.43, 0.337, 11.402]], "sites_fractional": [["Dy", 0.7642, 0.5744, 0.7146], ["O", 0.1112, 0.9781, 0.3272], ["O", 0.6825, 0.0465, 0.5404], ["Hf", 0.7801, 0.9791, 0.6702], ["Dy", 0.2888, 0.6175, 0.8711], ["Dy", 0.2025, 0.5293, 0.6014], ["Dy", 0.484, 0.4165, 0.7289], ["Dy", 0.1756, 0.7944, 0.3914], ["O", 0.8418, 0.0688, 0.1818], ["O", 0.82, 0.4719, 0.5503], ["O", 0.8613, 0.9094, 0.8608], ["Dy", 0.5715, 0.2632, 0.2006], ["O", 0.5601, 0.294, 0.5825], ["O", 0.2318, 0.2019, 0.3984], ["O", 0.7158, 0.301, 0.3214], ["Dy", 0.0071, 0.4934, 0.894], ["Dy", 0.1916, 0.954, 0.9643], ["O", 0.7014, 0.6782, 0.9078], ["Dy", 0.2365, 0.2527, 0.7548], ["Hf", 0.8544, 0.742, 0.9487], ["O", 0.9541, 0.958, 0.6164], ["O", 0.0653, 0.6828, 0.5343], ["O", 0.3295, 0.9857, 0.088], ["O", 0.4527, 0.699, 0.9256], ["Dy", 0.564, 0.5431, 0.9875], ["Dy", 0.2807, 0.0981, 0.2398], ["O", 0.2251, 0.7389, 0.7244], ["O", 0.3928, 0.9562, 0.832], ["Dy", 0.6782, 0.7268, 0.2515], ["Dy", 0.3972, 0.2539, 0.4695], ["Dy", 0.4012, 0.7968, 0.0832], ["O", 0.2251, 0.7596, 0.0037], ["Hf", 0.4675, 0.6811, 0.561], ["O", 0.7405, 0.8951, 0.3359], ["Dy", 0.8456, 0.4369, 0.1819], ["Dy", 0.7599, 0.3084, 0.9214], ["O", 0.1616, 0.2233, 0.1653], ["Dy", 0.5736, 0.8327, 0.8308], ["O", 0.4901, 0.3997, 0.3463], ["O", 0.9427, 0.6183, 0.0431], ["Dy", 0.659, 0.433, 0.4524], ["O", 0.205, 0.9058, 0.5428], ["O", 0.84, 0.1533, 0.7039], ["O", 0.088, 0.1956, 0.6641], ["O", 0.4033, 0.4551, 0.9249], ["Dy", 0.9395, 0.9, 0.227], ["Dy", 0.9936, 0.1796, 0.0784], ["O", 0.4853, 0.1021, 0.34], ["O", 0.6729, 0.4099, 0.0831], ["O", 0.3258, 0.6368, 0.4713], ["O", 0.1633, 0.5089, 0.0012], ["O", 0.4695, 0.8533, 0.6141], ["Dy", 0.3919, 0.5698, 0.2987], ["O", 0.0268, 0.9662, 0.0616], ["Dy", 0.104, 0.0749, 0.5092], ["Dy", 0.529, 0.12, 0.6814], ["O", 0.9647, 0.2004, 0.4568], ["O", 0.5956, 0.5633, 0.5898], ["O", 0.8023, 0.8168, 0.1057], ["O", 0.2563, 0.4663, 0.2187], ["O", 0.3856, 0.5821, 0.6979], ["O", 0.1433, 0.9518, 0.7783], ["O", 0.0711, 0.4372, 0.4951], ["O", 0.0243, 0.7362, 0.294], ["O", 0.0078, 0.4975, 0.2641], ["Dy", 0.822, 0.149, 0.3531], ["O", 0.5236, 0.6475, 0.159], ["Dy", 0.047, 0.7974, 0.683], ["Dy", 0.1248, 0.627, 0.1478], ["O", 0.6353, 0.1659, 0.0371], ["Dy", 0.9484, 0.5806, 0.4216], ["O", 0.7173, 0.8019, 0.6851], ["Dy", 0.2754, 0.3616, 0.062], ["O", 0.5656, 0.9127, 0.0143], ["O", 0.2808, 0.7244, 0.2392], ["O", 0.5337, 0.7468, 0.3929], ["Dy", 0.5765, 0.9435, 0.4272], ["O", 0.914, 0.3612, 0.0157], ["O", 0.6432, 0.0214, 0.7966], ["Dy", 0.7503, 0.0048, 0.0247], ["O", 0.351, 0.0952, 0.6166], ["O", 0.9372, 0.2738, 0.2385], ["O", 0.4354, 0.2241, 0.8159], ["Hf", 0.3028, 0.9162, 0.6865], ["O", 0.1607, 0.4405, 0.7764], ["O", 0.1391, 0.1643, 0.9158], ["Dy", 0.987, 0.0774, 0.8063], ["O", 0.8776, 0.4167, 0.7783], ["O", 0.9356, 0.6643, 0.7995], ["Dy", 0.4714, 0.0936, 0.9738], ["O", 0.8686, 0.1464, 0.9408], ["O", 0.7653, 0.5711, 0.3202], ["Dy", 0.9358, 0.3163, 0.6169], ["O", 0.4062, 0.2247, 0.1173], ["O", 0.3231, 0.3692, 0.6024], ["Dy", 0.0935, 0.3307, 0.3263], ["O", 0.6421, 0.4518, 0.8249]]}, "run_times": ["r²SCAN and HSE06 on the channel's crystal in our DFT code (8 atoms): 15 s on 16 vCPUs (AMD EPYC).", "melt, quench and vibrations of the glass with PET-MAD, 6 runs (97 atoms): 1,335 to 1,439 s each on 4 vCPUs (AMD EPYC).", "r²SCAN relaxation of the glass in our DFT code, 6 runs (97 atoms): 155 to 1,156 s each on 16 vCPUs (AMD EPYC, Intel Xeon).", "levels of the glass in our DFT code, once with HSE06 and twice with dielectric-dependent PBE0, 6 runs (97 atoms): 269 to 826 s each on 16 vCPUs (AMD EPYC, Intel Xeon).", "melt and quench of the insulator on the channel with PET-MAD, 10 runs (212 atoms): 507 to 1,205 s each on 16 vCPUs (AMD EPYC, Intel Xeon).", "r²SCAN relaxation of the stack in our DFT code, 10 runs (212 atoms): 209 to 507 s each on 16 vCPUs (AMD EPYC, Intel Xeon)."]}